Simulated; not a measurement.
{"formula": "Zr3Pd4Bi4", "space_group": "I-42m", "property": "electric field gradients and quadrupole couplings", "method": {"name": "r²SCAN", "program": "dft", "known_error": "In our tests on 74 crystals, 83 quadrupole couplings of various elements lay typically 10% from the measured ones, and within 25% four times in five, though small ones can be far off."}, "notes": ["The gradients are for atoms at rest. Vzz is the tensor's principal value of largest size. A coupling is the size of eQVzz/h, for the isotope's tabulated quadrupole moment Q (Stone, IAEA, INDC(NDS)-0833, 2021, and for Bi arXiv:2503.19488). A site's number counts its element's sites in the structure's order. The gradients are calculated with harder PAW data than usual, which can change the gradients at elements other than Bi by about a tenth.", "Spin–orbit coupling is left out, which can move the gradients at and beside Bi. In our tests it moved some heavy elements' by next to nothing, and Bi's in Bi₂Se₃ by over half.", "The remaining notes are on the crystal's structure and ground state.", "Without spin–orbit coupling, the gap in r²SCAN of a compound of Pb, Bi or Po can be far wider than the real one, as it is in PbTe and Bi₂Te₃."], "values": {"sites": {"Zr1": {"Vzz_1e21_V_per_m2": -2.16, "asymmetry": 0.0, "isotope": "91Zr", "quadrupole_coupling_size_MHz": 9.21, "highest_NQR_line_MHz": 2.76}, "Zr2": {"Vzz_1e21_V_per_m2": -0.6, "asymmetry": 0.0, "isotope": "91Zr", "quadrupole_coupling_size_MHz": 2.54, "highest_NQR_line_MHz": 0.763}, "Pd": {"Vzz_1e21_V_per_m2": null}, "Bi1": {"Vzz_1e21_V_per_m2": 16.8, "asymmetry": 0.32, "Vzz_axis": "at right angles to c", "isotope": "209Bi", "quadrupole_coupling_size_MHz": 172, "highest_NQR_line_MHz": 28.4}, "Bi2": {"Vzz_1e21_V_per_m2": -23.0, "asymmetry": 0.36, "Vzz_axis": "at right angles to c", "isotope": "209Bi", "quadrupole_coupling_size_MHz": 234, "highest_NQR_line_MHz": 38.6}}}, "structure": {"cell": {"a": 6.483, "c": 12.716}, "sites": [["Zr", "2a", 0, 0, 0], ["Zr", "4d", 0, 0.5, 0.25], ["Pd", "8i", 0.234, 0.234, 0.1298], ["Bi", "4c", 0, 0.5, 0], ["Bi", "4e", 0, 0, 0.2675]], "relaxed_in": "r²SCAN", "starting_structure": "a calculated one from the Open Quantum Materials Database"}, "ground_state": {"method": "r²SCAN", "program": "dft", "energy_above_hull_meV_per_atom": 0, "magnetic_order": "none"}, "notes_on_the_results": {"notes": ["In 10²¹ V/m², Vzz comes out as −3.62 (asymmetry 0.59) at Pd. That isn't given as a value, since it's what is left of large parts that cancel, on which our codes have disagreed.", "By Löwdin's projections, Bi1's p orbital along the axis of Vzz holds 1.20 electrons, and the two across it 1.25 each on average; Bi2's p orbital along the axis of Vzz holds 1.27 electrons, and the two across it 1.18 each on average. These counts move charge from anions to cations, so they compare only between sites with like neighbours, and to about 0.03 electron. In our tests an imbalance of under 0.2 electron followed the gradient poorly."]}, "run_times": {"this_property": ["r²SCAN single point with electric field gradients (11 atoms, 147 k-points, 800 eV cutoff): 52 s on 4 vCPUs (AMD EPYC).", "r²SCAN single point (11 atoms, 147 k-points): 25 s on 4 vCPUs (AMD EPYC).", "Together these used 5.1 vCPU-minutes."]}}